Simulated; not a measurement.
{"formula": "CdBeS2", "space_group": "I-42d", "property": "point defect", "of": {"defect": "interstitial S"}, "method": {"name": "r²SCAN supercell at one k-point, searched from several starting structures in PBEsol, corrected for its size, and set against HSE06's band edges", "program": "VASP 6.6.1, with our DFT code for the band edges and the permittivity, and pydefect 0.10.1 for the correction"}, "notes": ["Charges from +2 to −2 were calculated, in a supercell of 48 atoms whose images lie 10.0 Å apart. There, at one mean-value k-point, away from Γ, VASP relaxed 17 defect structures with PBEsol, and then, with r²SCAN, the best at each charge that the defect held. A relaxation stops, often at its first step in the second functional, once it is predicted to gain under 4 meV more in the first or 8 meV in the second, and that gain is counted. One that runs out of steps may have up to 50 meV left. The size correction (after Kumagai and Oba) uses a static permittivity of 8.9 to 9.0 by axis.", "The remaining notes are on the crystal's structure and ground state.", "The gap in r²SCAN is typically 20 to 30% too narrow, by our tests."], "caution": "Some of these results are doubtful; see the notes after them.", "values": {"host_band_gap_eV": 3.52, "stable_charges": [2, 1, 0, -2], "transition_levels": [{"charges": "+2/+1", "above_valence_band_eV": 0.3, "below_conduction_band_eV": 3.22}, {"charges": "+1/0", "above_valence_band_eV": 0.74, "below_conduction_band_eV": 2.79}, {"charges": "0/-2", "above_valence_band_eV": 3.18, "below_conduction_band_eV": 0.34}], "formation_energy_with_fermi_level_at_valence_band_top_eV": {"+2": 1.15, "+1": 1.45, "0": 2.19, "-2": 8.56}, "formation_energy_with_fermi_level_in_mid_gap_eV": 2.19, "growth_for_these_energies": {"favours_the_defect": "most", "chemical_potentials_from_elements_at_0_K_eV": {"S": 0.0}, "in_equilibrium_with": ["the phases into which the crystal would decompose, in its place", "elemental S"]}, "opposite_growth": {"chemical_potentials_from_elements_at_0_K_eV": {"S": -1.62}, "in_equilibrium_with": ["the phases into which the crystal would decompose, in its place", "elemental Cd", "solid CdS from the Materials Project"], "adds_to_formation_energy_eV": 1.62}, "unpaired_electrons": {"+2": 0, "+1": 1, "0": 0, "-2": 0}, "capture_of_a_carrier": {"charge_before": 1, "captures": "electron", "zero_phonon_line_eV": 2.78, "relaxation_energy_eV": 0.57, "mean_phonon_energy_meV": 35, "huang_rhys_factor": null, "classical_barrier_to_nonradiative_capture_eV": 2.14, "emission_peak_if_radiative_eV": 2.21, "emission_width_at_300_K_eV": 0.43}}, "structure": {"cell": {"a": 5.47, "c": 10.183}, "sites": [["Cd", "4a", 0, 0, 0], ["Be", "4b", 0, 0, 0.5], ["S", "8d", 0.3137, 0.25, 0.125]], "relaxed_in": "r²SCAN", "starting_structure": "a calculated one from the Alexandria database"}, "ground_state": {"method": "r²SCAN", "program": "our DFT code", "energy_above_hull_meV_per_atom": 36, "magnetic_order": "none"}, "notes_on_the_results": {"notes": ["Aligned by the mean electrostatic potential, HSE06's valence-band top lies 0.42 eV below r²SCAN's, and its conduction-band bottom 0.13 eV above r²SCAN's, whose gap is 2.98 eV with the supercell's settings. Unless it is said below, a deep level stays put while those edges move, so its depth changes by that edge's shift.", "The level (0/−2) takes more than one electron at once (negative U), and there the charge −1 lies 0.79 eV higher with its hole self-trapped (and its self-interaction taken out).", "At a charge of −2, it has 2 Be at 2.07 to 2.13 Å and 2 Cd at 2.40 to 2.56 Å, and one S atom has moved 1.1 Å away from it. At a charge of 0, it has 1 Be at 1.97 Å, 1 S at 2.05 Å and 1 Cd at 2.88 Å, and one S atom has moved 0.9 Å away from it. At a charge of +1, with one unpaired electron and 61% of the atoms' spin on two S, it has 1 S at 2.00 Å and 1 Be at 2.02 Å, and one S atom has moved 1.0 Å away from it. At a charge of +2, it has 1 Be at 2.00 Å and 2 S at 2.08 to 2.13 Å, and one Be atom has moved 0.8 Å away from it.", "These energies put the crystal 36 meV per atom above its competing phases of other formulas, so it is taken as level with them, which narrows the chemical potentials' range or fixes them.", "At a charge of +1 the defect can capture an electron from the conduction-band bottom, which frees 2.78 eV. The atoms then move, by 15.5 amu^½ Å in mass-weighted distance, and give 0.57 eV to phonons, so the emission peaks at 2.21 eV. Of that relaxation, 0.14 eV is the correction for the cell's size, mostly for the ions' polarisation beyond it. The motion and its forces are only those within the cell. By the forces that set off that motion, the phonons' mean energy is 35 meV, and so the Huang–Rhys factor is 17. That makes the band 0.33 eV wide at half its height in the cold, and 0.43 eV at 300 K. The two states' parabolas cross 2.1 eV up, which is the classical barrier to capture without light. Any error in HSE06's gap passes into these energies. Stiff modes rule the phonons' mean energy, and far softer ones the atoms' motion, so that Huang–Rhys factor can't be trusted. In our tests in GaN, this method's emission peaks were 0.15 to 0.9 eV too low.", "With the Fermi level at the valence-band top, the formation energy is 6.17 eV at a charge of −1. By these runs that charge is never stable.", "The level (+2/+1) lies inside r²SCAN's own valence band, and would leave the gap if it moved with that edge to HSE06's. Each charge's spin was chosen at a k-point that splits degenerate levels, and in PBEsol unless another came close there, so a higher one may be the true one. Only its likeliest places were calculated, so a lower one may have been missed. Only the nearest neighbours are listed, so longer bonds may be left out. HSE06 often makes so wide a gap too narrow, by a few tenths of an eV or, in the widest, by over 2 eV, so levels may lie further from one edge or both than is given, and one just inside the true gap may be missed. The edges' error also passes into the formation energies of charged states, and of those with a shallow or localised carrier."], "on_the_method": {"known_error": "This sort of defect wasn't checked systematically, but donors' levels deeper than 0.1 eV were 0.4 eV from measured ones on average, and anion vacancies' 0.6 eV; formation energies were 0.5 eV off for Schottky and Frenkel pairs, nearly all in halides, and a like calculation of neutral oxygen vacancies was 0.8 eV off."}}, "run_times": {"this_property": ["Our DFT code, r²SCAN single point (8 atoms, 75 k-points): 7 s on 4 vCPUs (Intel Xeon).", "Our DFT code, HSE06 single point (8 atoms, 75 k-points): 28 s on 16 vCPUs (Intel Xeon).", "Our DFT code, r²SCAN single point with band energies (8 atoms, 147 k-points, bands at 4 k-points): 8 s on 4 vCPUs (Intel Xeon).", "Our DFT code, r²SCAN DFPT Γ-point phonons, permittivity and Born charges with their ground state (8 atoms, 5×5×5 k-mesh, further k-points of its own for the field's response): 19 s on 16 vCPUs (AMD EPYC).", "pydefect, finite-size charge corrections, 25 runs: 2 to 4 s each on 4 vCPUs (Intel Xeon), summing to 59 s.", "Its runs, timed or not, include those on the perfect crystal, and any on an element, but not those behind its hull of competing phases."]}}